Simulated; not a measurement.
{"formula": "Ca3SiO5", "space_group": "R3m", "property": "point defect", "of": {"defect": "P on Si's site", "site": ["Si", "3a", 0, 0, 0.2239]}, "method": {"name": "DD-RSH-CAM supercell at one k-point, with the atoms held where r²SCAN left them after a search in PBEsol, and corrected for its size", "program": "VASP 6.6.1, with our DFT code for the band gap and the permittivities, and pydefect 0.10.1 for the correction", "known_error": "Seventeen donors' levels were 0.19 eV from measured ones on average, but the six deeper than 0.1 eV were 0.4 off and the worst 1.7."}, "notes": ["Only the nearest neighbours are listed, so longer bonds may be left out.", "In our tests on nine oxides of Zn, Cd or main-group metals, DD-RSH-CAM's gap was always wider than the measured one, by 0.7 eV on average. So this gap may be too wide, and levels may lie nearer one edge or both than is given.", "The remaining notes are on the crystal's structure and ground state.", "The gap in r²SCAN is typically 20 to 30% too narrow, by our tests."], "caution": "Some of these results are doubtful; see the notes after them.", "values": {"host_band_gap_eV": 6.67, "stable_charges": null, "transition_levels": [{"charges": "+1/-1", "above_valence_band_eV": null, "below_conduction_band_eV": null}]}, "structure": {"cell": {"a": 7.118, "c": 25.142}, "sites": [["Ca", "9b", 0.1505, 0.8495, 0], ["Ca", "9b", 0.1663, 0.8337, 0.7769], ["Ca", "9b", 0.1828, 0.8172, 0.5547], ["Si", "3a", 0, 0, 0.2239], ["Si", "3a", 0, 0, 0.4379], ["Si", "3a", 0, 0, 0.6587], ["O", "3a", 0, 0, 0.059], ["O", "3a", 0, 0, 0.1595], ["O", "3a", 0, 0, 0.3721], ["O", "3a", 0, 0, 0.5928], ["O", "3a", 0, 0, 0.8294], ["O", "3a", 0, 0, 0.945], ["O", "9b", 0.1239, 0.8761, 0.6815], ["O", "9b", 0.125, 0.875, 0.4599], ["O", "9b", 0.208, 0.792, 0.9109]], "relaxed_in": "r²SCAN", "starting_structure": "a calculated one from the Materials Project"}, "ground_state": {"method": "r²SCAN", "program": "our DFT code", "energy_above_hull_meV_per_atom": 52, "magnetic_order": "none"}, "notes_on_the_results": {"notes": ["The perfect crystal gains by a distortion that a defect or a carrier set off in another calculation, so it is probably unstable at 0 K, and these numbers are for the undistorted form.", "Charges from +1 to −1 were calculated, in a supercell of 108 atoms whose images lie 11.7 Å apart. There, at one mean-value k-point, away from Γ, VASP relaxed eleven defect structures with PBEsol, and then, with r²SCAN, the best at each charge that the defect held. A relaxation stops, often at its first step in the second functional, once it is predicted to gain under 4 meV more in the first or 8 meV in the second, and that gain is counted. One that runs out of steps may have up to 50 meV left. The size correction (after Kumagai and Oba) uses a static permittivity of 8.9 to 10.8 by axis. Of three sites it is on the one that is lowest at a charge of +1, by 0.13 and 0.20 eV in PBEsol. Its other charges were started only there, and on another site its levels may differ.", "VASP then ran DD-RSH-CAM on two of the defect's structures and on the perfect cell, with the atoms held. Those are the states that were stable in r²SCAN or might become so, and the hybrid hasn't tested any other charge. The valence-band top is the perfect cell's highest level, moved by r²SCAN's step from its k-point to the true top, and the gap of 6.7 eV is DD-RSH-CAM's by our DFT code. DD-RSH-CAM's share of exact exchange falls from 100% at short range to 33% at long range, which is the inverse of the crystal's electronic permittivity, and is half way between at 0.3 Å.", "As the Fermi level rises through the gap, the defect's charge seems to go from +1 to −1. (+1/−1) isn't settled: at a charge of 0, the search for a trapped electron found only one that has at most a quarter of its orbital on any one atom, and whose depth this method can't give. Whatever that state's energy, the charges +1 and −1 cross 6.42 eV above the valence-band top and 0.25 eV below the conduction-band bottom, so the donor level is at least that deep. The charge of −1 may not be stable at all, since the state at a charge of 0 may lie lower.", "Counting from the valence-band top, the study from r²SCAN's energies, in HSE06's gap of 4.8 eV, has (+1/−1) unsettled at 4.71 eV.", "At a charge of +1, it has 4 O at 1.54 Å, where Si had 4 O at 1.63 Å. At a charge of −1, it has 3 O at 1.57 Å, where Si had 4 O at 1.63 Å (of which 1 O is now 2.86 Å away), and lies 1.0 Å off the site.", "At a charge of −1, DD-RSH-CAM leaves a force of 0.9 eV/Å, net of any in the perfect cell, on an atom, so that state might gain up to some tenths of an eV by relaxing.", "The remaining notes are on the crystal's structure and ground state.", "Another structure of this formula, one from the Materials Project in space group P-1, lies 36 meV per atom below the crystal."]}, "run_times": {"this_property": ["Our DFT code, r²SCAN DFPT permittivity and Born charges with their ground state (27 atoms, 25 k-points, further k-points of its own for the field's response): 17 s on 16 vCPUs (AMD EPYC).", "Our DFT code, RPA@r²SCAN dielectric matrix at one q-point with its ground state (27 atoms, 4 k-points, 1,534 empty bands, 150 eV screening cutoff): 45 s on 16 vCPUs (AMD EPYC).", "Our DFT code, DD-RSH-CAM single point (27 atoms, 16 k-points): 46 s on 16 vCPUs (AMD EPYC).", "Our DFT code, r²SCAN single point (27 atoms, 25 k-points): 12 s on 4 vCPUs (AMD EPYC).", "Our DFT code, HSE06 single point (27 atoms, 16 k-points): 40 s on 16 vCPUs (AMD EPYC).", "Our DFT code, r²SCAN single point with band energies (27 atoms, 4×4×4 k-mesh, bands at 4 k-points): 22 s on 4 vCPUs (AMD EPYC).", "Our DFT code, r²SCAN DFPT Γ-point phonons, permittivity and Born charges with their ground state (27 atoms, 25 k-points, further k-points of its own for the field's response): 68 s on 16 vCPUs (AMD EPYC).", "pydefect, finite-size charge corrections, 15 runs: 2 to 4 s each on 4 vCPUs, summing to 46 s.", "Its runs, timed or not, include those on the perfect crystal, and the semilocal search for the defect's structures."]}}